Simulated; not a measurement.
{"formula": "Ag2AsS2", "space_group": "C2/m", "property": "lattice thermal conductivity", "of": {"temperature_K": 600}, "method": {"name": "the phonons' Boltzmann equation with three-phonon, four-phonon and isotope scattering but none by electrons, and wave-like tunnelling between branches, on forces from r²SCAN", "program": "The DFT code, phono3py 4.13 and FourPhonon 1.3, with our own scripts for the force constants", "known_error": "In our tests near 300 K, some in PBEsol, crystals that were too anharmonic for this method or had imaginary modes came out at 0.3 to 4 times the measured value."}, "notes": ["The crystal is taken as perfectly ordered, and any mixing of its elements on one kind of site, as in a solid solution, would usually lower the conductivity, and greatly if their masses differ widely.", "In r²SCAN the crystal has no gap, or one of under 0.1 eV. Heat that electrons carry, which is most of a good metal's, is left out, and so is their scattering of phonons. In our test, InAs, InSb and black phosphorus, whose calculated gaps are under 0.1 eV, came within 13% of their measured conductivities. Cu, TiC and θ-TaN came within 15% of the lattice's part in published calculations that have that scattering, but W was 4 times as high. Al was about 2 to 3.5 times as high as published even without it. TiN, HfN, TaC and NbC, which were checked for their high values, were 4 to 9 times as high as published lattice parts.", "An element's sites are numbered in the order in which the structure lists them.", "The supercells' electrons are smeared by 0.2 eV, which weakens any anomaly that comes from the Fermi surface.", "Wavevectors q are in the reciprocal axes of the conventional cell."], "caution": "Some of these results are doubtful; see the notes after them.", "values": {"conductivity_W_per_m_K": null}, "structure": {"cell": {"a": 13.83, "b": 3.966, "c": 8.89, "beta": 110.08}, "sites": [["Ag", "4i", 0.0826, 0, 0.3962], ["Ag", "4i", 0.3297, 0, 0.975], ["As", "4i", 0.3471, 0, 0.3969], ["S", "4i", 0.193, 0, 0.2056], ["S", "4i", 0.453, 0, 0.2559]], "relaxed_in": "r²SCAN", "starting_structure": "a calculated one from the Alexandria database"}, "ground_state": {"method": "r²SCAN", "program": "dft", "energy_above_hull_meV_per_atom": 61, "magnetic_order": "none"}, "notes_on_the_results": {"notes": ["The conductivity isn't settled, since in displacements as large as thermal motion's at 600 K the cubic forces are 34.9% of the harmonic ones, and we trust force constants of the lattice at rest only up to 30%. The fitted force constants give no imaginary phonon.", "Its phonons' widths are on average 30.1% of their frequencies, counting none as over 100%, where we trust this perturbation theory only up to 8%. Without four-phonon scattering, whose calculated rates are unsure once they are so high, the mean width would be 12.7%. The solution itself came to 0.31 W/(m K), as a mean over directions. That and the figures below may be far off, and count as no values. In our tests, crystals that were too anharmonic mostly came out at 0.4 to 0.9 times their measured conductivities, but CuI at 4 times. The force constants were fitted to the forces in 142 randomly displaced supercells, without the long-range forces of Born charges, which need a gap.", "By direction, the solution came to 0.27 W/(m K) along a, 0.29 along b and 0.33 along c, and its principal values are 0.25, 0.29 and 0.40. The lowest lies 23° from a.", "The heat capacity is 1.78 MJ/(m³ K). In displacements as large as classical thermal motion's, the cubic forces are 35% of the harmonic ones. The strongest bonds set that figure, which says little of a loosely held atom. Over all the modes, most of which carry little heat, the phonons' widths are on average 30.1% of their frequencies, and would be 12.7% without four-phonon scattering. Four-phonon collisions make 43% of the scattering of those that carry the heat.", "Half of the heat is carried by phonons below 25 cm⁻¹, and nine tenths below 223, in a spectrum that reaches 386 and whose widest gap runs from 272 to 344. Half is carried by free paths of over 1.2 nm, in modes that hold 1.1% of the heat capacity. Half is carried by phonons that are faster than 1.2 km/s, and half by those that live longer than 0.82 ps. These medians follow whichever modes still carry the heat, so more scattering can raise them.", "By frequency, in steps of 50 cm⁻¹ from zero, the shares of the heat are 61, 19, 6, 3, 5, 1, 0 and 6%. By branch, counted from the lowest at each wavevector, the first 6 carry 21, 23, 13, 2, 1 and 1%, and the other 24 together 39%.", "These are the 8 modes with the largest shares of the heat on this mesh of 1,050 wavevectors, each with its number of equivalent wavevectors, its frequency, speed and lifetime, and their joint share: branch 3 at q = (1/5, 0, 0), ×2, 16 cm⁻¹, 3.0 km/s, 8.7 ps, 4.3%; branch 2 at q = (1/5, 0, 0), ×2, 9 cm⁻¹, 1.9 km/s, 19 ps, 4.0%; branch 3 at q = (1/5, 0, −1/7), ×2, 19 cm⁻¹, 3.0 km/s, 6.6 ps, 3.6%; branch 2 at q = (1/5, 0, −1/7), ×2, 10 cm⁻¹, 1.9 km/s, 13 ps, 3.0%; branch 1 at q = (0, 0, 1/7), ×2, 7 cm⁻¹, 1.3 km/s, 23 ps, 2.5%; branch 1 at q = (0, 1/15, 0), ×2, 5 cm⁻¹, 1.2 km/s, 26 ps, 2.4%; branch 1 at q = (0, 1/15, 1/7), ×4, 9 cm⁻¹, 1.2 km/s, 12 ps, 1.8%; branch 1 at q = (1/5, 1/15, 0), ×4, 11 cm⁻¹, 1.4 km/s, 6.3 ps, 1.3%. The modes nearest Γ also stand for the longer waves that the mesh misses, so their shares, and those of the lowest frequencies, depend on the mesh. The four-phonon rates are sampled at random, so the lifetime and share of a mode that is scattered mostly that way can be far off.", "It would be 49% higher without four-phonon scattering, the same with one isotope of each element, and the same by relaxation times, which treat every collision as resisting the flow. Tunnelling between modes gives 67% of it, or 0.21 W/(m K), which is left out of the shares of the heat above. Our own correction for the longest sound waves, which phono3py's mesh samples poorly, gives 4% of the conductivity. In grains of 100 nm, whose walls scatter every phonon, it is 0.31 W/(m K), or 100% as much. That includes 0.21 W/(m K) of tunnelling, which was calculated again with the walls' scattering added to the modes' widths. Of the heat in those grains, tunnelling aside, half is carried below 29 cm⁻¹ and nine tenths below 229, and the lowest three branches carry 53%. With tunnelling, the conductivity within such a grain is 0.27 W/(m K) along a, 0.29 along b and 0.32 along c. Tunnelling isn't calculated again for the mean values without four-phonon scattering and with one isotope of each element, but is held at 0.21 W/(m K).", "By the fitted force constants, the lowest optical mode at Γ is 34 cm⁻¹, moving the atoms mostly along b, with 79% of its kinetic energy on Ag (53% on Ag2 and 26% on Ag1) and 14% on S; and the lowest mode of the waves that double the cell, at q = (1, 0, 1/2), is 19 cm⁻¹, moving the atoms mostly along b, with 63% of its kinetic energy on Ag (38% on Ag1 and 25% on Ag2), 21% on As and 16% on S. Under 40 cm⁻¹ the fit can be off by tens of cm⁻¹, and can hide a weak instability. A mode can be low because its atoms are heavy, so these shares needn't show which atom is held most loosely.", "At 600 K its phonons are strongly damped. Heat then also shifts their frequencies, which is left out, and can change the value by a third or more.", "A separate calculation of its harmonic spectrum, by frozen waves, found no imaginary mode at its own wavevectors.", "The remaining notes are on the crystal's structure and ground state.", "The crystal lies 61 meV per atom above another structure of this formula, one from the Materials Project in space group Pc."]}, "run_times": {"this_property": ["Drawing of randomly displaced supercells: 1 s on 4 vCPUs (AMD EPYC).", "r²SCAN single point, 146 runs: from 11 s (30 atoms, 24 k-points) to 1.9 min (40 atoms, 3×3×3 k-mesh) on 16 vCPUs, summing to 62 min.", "phono3py and FourPhonon, phonon Boltzmann transport with three-phonon scattering and randomly sampled four-phonon processes, after a fit of force constants to given forces (10 atoms, 1,050 three-phonon q-points): 5.2 min on 16 vCPUs (Intel Xeon).", "Together these used 18 vCPU-hours."]}}